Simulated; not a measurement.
{"formula": "Ti6WGa5", "space_group": "C2/m", "property": "optical response and colour of a metal", "method": {"name": "r²SCAN", "program": "dft", "known_error": "In our tests on 21 metals, its reflectance near 633 nm missed the measured one by 4 percentage points in the median, but by 19 to 28 in copper, TiN and AuAl₂, and in an earlier test by 38 in VN."}, "notes": ["The spectrum is that of independent particles, without local fields or spin–orbit coupling. The free electrons' damping isn't calculated, but taken as 0.1 eV. The transitions between bands are smeared by 0.1 eV, and their lifetimes, which would smooth peaks and dips, are left out.", "A reflectance is a flat surface's at normal incidence, and the colour is that of its mirror reflection in daylight. They and ε are means over polarisations. The film is free-standing and has that mean ε, and the sunlight is AM1.5G. The sphere is far smaller than the wavelength, and a value for a range is a mean over photon energy.", "The lowest plasmon is taken as the first energy at which ε₁ rises through zero with an ε₂ under 2, or under 5 if that zero is sharp. The strongest peak of energy loss can lie far higher. Over 8 eV ε₁ often grazes zero, so the plasmon can be many eV wide, and another zero could have counted. Its energy hasn't been tested against measurement."], "structure": {"cell": {"a": 13.742, "b": 5.794, "c": 4.708, "beta": 95.32}, "sites": [["Ti", "4g", 0, 0.2525, 0], ["Ti", "8j", 0.165, 0.2502, 0.6521], ["W", "2c", 0, 0, 0.5], ["Ga", "2d", 0, 0.5, 0.5], ["Ga", "4i", 0.1641, 0, 0.1622], ["Ga", "4i", 0.3301, 0, 0.8443]], "relaxed_in": "r²SCAN", "starting_structure": "a calculated one from the Alexandria database"}, "values": {"unscreened_plasma_energy_of_free_electrons_eV": 2.5, "least_unscreened_plasma_energy_over_polarisations_eV": 2.23, "polarisation_of_plasmon_and_onset": "in the direction in which the crystal conducts best", "lowest_plasmon_eV": 17.27, "interband_onset_eV": null, "reflectance_percent": {"450 nm": 50, "550 nm": 53, "633 nm": 56, "650 nm": 56}, "permittivity_at_633_nm": {"ε1": 3.1, "ε2": 25}, "interband_ε2": {"0.5 eV": 65, "0.75 eV": 45, "1 eV": 33, "1.25 eV": 29, "1.5 eV": 26, "2 eV": 24, "3 eV": 16, "5 eV": 11}, "colour_CIELAB": {"L*": 78, "a*": 1, "b*": 3, "C*": 3}, "sunlight_absorbed_by_an_opaque_piece_percent": 44, "daylight_through_a_10_nm_film_percent": 20, "width_of_hyperbolic_range_eV": 0.0, "absorption_of_a_small_sphere_in_water_um2_per_um3": {"400 to 700 nm": 13, "700 to 1350 nm": 4.5}, "mean_interband_ε2_from_800_to_2500_nm": 37}, "ground_state": {"method": "r²SCAN", "program": "dft", "energy_above_hull_meV_per_atom": 42, "magnetic_order": "none"}, "notes_on_the_results": {"notes": ["The free electrons' plasma energy is 2.50 eV (2.7 along b, 2.6 along a and 2.2 perpendicular to the ab plane). The plasmon is given for light polarised in the direction in which the crystal conducts best. That polarisation's ε₁ first rises through zero at 0.89 eV, but with an ε₂ of 36 that is too damped to count as a plasmon. The lowest zero that is sharp, or has little loss, is the plasmon at 17.27 eV.", "For light polarised in the direction in which the crystal conducts best, the ε₂ of the transitions between bands is already over 1 at 0.3 eV, the lowest energy that is looked at, so no onset is given. A clear window, in which it stays under 1 just above the plasmon, is looked for only where the plasmon lies under 5 eV.", "At 633 nm, by axis, ε is −0.81 + 24i at 8° from c, 4.2 + 27i nearly perpendicular to the bc plane and 5.9 + 24i along b. Depending on the polarisation, the reflectance runs from 54 to 57%, a contrast of 4 points by the unrounded values.", "The absorption of a small sphere of it in water has no strong, clear peak between 0.5 and 5 eV, but rises to 44 μm² per μm³ by 5 eV. The sphere's plasmon needs ε₁ near −3.5 and a small ε₂.", "From 3.31 eV to 4.07 eV, ε₁ is negative for one polarisation and positive for another, and that is the widest of several such stretches. But to count as hyperbolic it has to be larger in size than ε₂ in both, and no such range is 0.05 eV wide. Within that stretch it comes nearest at 3.83 eV, where ε is −1.1 + 14i along b and 1.0 + 14i perpendicular to the bc plane."]}, "run_times": {"this_property": ["r²SCAN single point with independent-particle optics (12 atoms, 360 k-points, 180-point k-mesh for the optics, 169 bands, k·p interpolation between the k-points): 57 s on 16 vCPUs (AMD EPYC)."]}}